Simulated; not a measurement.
{"formula": "CsYVS4", "space_group": "P2_1/m", "property": "orbital make-up of the electronic states", "method": {"name": "r²SCAN+rVV10, with Löwdin's projections of the states", "program": "our DFT code", "known_error": "In our tests on 61 crystals, our DFT code and VASP agreed within 0.05 eV on a centre and 1 point on a share nine times in ten, but another choice of orbitals often changes a share by 10 to 60% of itself, and typically moves a centre by 0.1 eV, or by 0.3 for an early metal's d and 0.7 for a metal's p."}, "notes": ["Our DFT code projects the states on free atoms' orbitals, made orthogonal by Löwdin's method, and our own script averages over energy, so counts and shares are approximate.", "A shell's centre is the mean energy of the middle 80% of its filled states, over all its element's atoms, and its marks are the means around their 10% and 90% points. Its count includes its share of the bonds, so a formally empty shell has one too.", "Energies are from the valence-band top, and states are counted down to −17 eV. A shell may have gaps between its marks, so its centre is a mean and needn't be a level. Weight in a distant band can pull a mark far out, and the centre too.", "The shares of the highest filled and the lowest empty state are means over any states that are degenerate with them. Those within 0.3 eV can differ, since a flatter band nearby can outweigh that state.", "The rest of the states lies in shells that aren't named, such as most elements' outer s, or in no orbital, as between the atoms. Most metals' empty p shells aren't projected on, so their neighbours' counts and shares take in part of that weight.", "The empty d shell of Cs isn't projected on, so the other atoms' shares take in part of that weight.", "The d shell of Y is wide enough to take in part of the neighbours' states, so its weight in the filled states can be too high.", "These states are calculated without spin–orbit coupling, which would split Cs 5p.", "The remaining notes are on the crystal's structure and ground state.", "Without a U, the gap in r²SCAN+rVV10 of a compound with moments on an open d shell can be several times too narrow.", "r²SCAN+rVV10 can choose the wrong magnetic order, or give one to a crystal that really has none."], "caution": "The crystal's structure or ground state is in some doubt; see the notes after the results.", "structure": {"cell": {"a": 6.483, "b": 6.72, "c": 9.313, "beta": 108.83}, "sites": [["Cs", "2e", 0.2518, 0.25, 0.4449], ["Y", "2e", 0.2888, 0.25, 0.9574], ["V", "2e", 0.7385, 0.25, 0.8426], ["S", "2e", 0.9261, 0.25, 0.6877], ["S", "2e", 0.9417, 0.25, 0.0755], ["S", "4f", 0.5046, 0.5022, 0.1926]], "relaxed_in": "r²SCAN+rVV10", "starting_structure": "a calculated one from the Alexandria database"}, "values": {"filled_shells": {"Cs 5p": {"electrons_per_atom": 6.0, "centre_eV": -8.83, "lower_mark_eV": -9.0, "upper_mark_eV": -8.6}, "Y 4d": {"electrons_per_atom": 1.7, "centre_eV": null, "lower_mark_eV": null, "upper_mark_eV": -2.1}, "V 3d": {"electrons_per_atom": 3.7, "centre_eV": -3.1, "lower_mark_eV": null, "upper_mark_eV": -0.3}, "S 3p": {"electrons_per_atom": 4.7, "centre_eV": -3.25, "lower_mark_eV": -4.5, "upper_mark_eV": -2.0}}, "shares_within_0.3_eV_of_the_valence_band_top_percent": {"V 3d": 64, "S 3p": 26, "Y 4d": 5, "the rest": 4}, "shares_within_0.3_eV_of_the_conduction_band_bottom_percent": {"V 3d": 64, "S 3p": 25, "Y 4d": 6, "the rest": 5}, "shares_of_the_highest_filled_state_percent": {"V 3d": 63, "S 3p": 28, "Y 4d": 7, "the rest": 2}, "shares_of_the_lowest_empty_state_percent": {"V 3d": 66, "S 3p": 24, "Y 4d": 4, "the rest": 6}, "other_spins_edge_below_the_valence_band_top_eV": 1.58, "other_spins_edge_above_the_conduction_band_bottom_eV": 0.61, "top_and_bottom_have_opposite_spins": false}, "ground_state": {"method": "r²SCAN+rVV10", "program": "our DFT code", "energy_above_hull_meV_per_atom": 65, "magnetic_order": "ferromagnetic", "kind_of_order_is_decided_in_this_method": false}, "notes_on_the_results": {"notes": ["Part of Y 4d lies far down, among the s bands, which pull its lower mark down to −12.9 eV, and can pull its centre too, which comes out at −4.48 eV, so neither is given as a value.", "Part of V 3d lies far down, among the s bands, which pull its lower mark down to −6.2 eV, so that isn't given as a value.", "The highest energy at which Cs 5p holds most of the states is −8.68 eV, and the next band begins 3.50 eV above that.", "The remaining notes are on the crystal's structure and ground state.", "The magnetic order is undecided, since the lowest states are too close to rank with confidence."]}, "run_times": {"this_property": ["Our DFT code, r²SCAN+rVV10 single point with density of states (14 atoms, 100 k-points, 567-point k-mesh for the density of states, spin-polarised): 1.7 min on 16 vCPUs (Intel Xeon)."]}}